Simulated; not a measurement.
{"film": "amorphous Sc₂O₃", "guest": "Pb", "charge": "+2", "method": "Plane-wave PAW DFT in our DFT code, at Γ, in fixed periodic cells with one added atom of the guest. Many starts were proposed by a learned potential, and r²SCAN found every structure here, with a cutoff of 330 eV, coarse grids and a held total spin. Energies are single points at those structures, with a free spin and the program's search for lower electronic states, in r²SCAN, r²SCAN+rVV10 and PBEsol at 570 eV, and in HSE06 and DD-PBE0 at 510 eV. (The cutoffs are smooth, and the program's warnings quote their upper ends, 10% higher.) Another method may prefer another site, spin or path than r²SCAN's. DD-PBE0 is PBE0 with 1/ε∞ of exact exchange, here 0.23. A full shell with a wide gap was tested for a magnetic state only in r²SCAN. There is no spin–orbit coupling, and no thermal or zero-point term. A cell's highest filled and lowest empty Kohn–Sham levels are given where they lie at the guest, shifted for its images, which can put them outside the gap.", "cells": "The film is modelled by 6 periodic cells, with no surface, which were chosen from 11 for a low energy and a wide gap. First the learned potential PET-MAD-S 1.6 quenched them from the melt at a median rate of about 300 K/ps, with springs to keep hot anions from pairing. r²SCAN, in an earlier build of our DFT code, then aged each by keeping whichever of over 100 local disturbances lowered it, and r²SCAN+rVV10 relaxed it to zero stress. This record uses 2 of them.", "check_against_measurements": "This film and charge haven't been checked. In the method's main check, which it missed, singly charged ions' barriers in SiO₂ and As₂Se₃ were about a quarter too low. Six looser comparisons were from 56% too low to 31% too high, and four disputed or doubtful measurements were missed by factors of 2 to 9.", "known_errors": "Cells' barriers scatter by a median 21% of their mean. A missed chain leaves a barrier too high, and a missed site too low. Searched twice as hard from another seed, 11 barriers under 2.8 eV moved by a mean of 7% (37% at worst). Higher ones are usually too high: 11 moved by a mean of 12% (39% at worst), mostly downwards. The RPA, at r²SCAN's structures, differed from 113 full shells' barriers by a mean of 4%, and VASP's r²SCAN from 14 barriers by 1%. In cells four times as large, 9 barriers at charge +1 moved by a mean of 1.4%, and 3 other saddles weren't found again. Real films have rarer and deeper traps, and other defects, than a few small cells do.", "film_alone": {"atoms_in_a_cell": {"O": 63, "Sc": 42}, "density_g_per_cm3": 3.88, "r²SCAN_permittivity_at_Γ_as_a_median_of_three_cells": {"static": 20.17, "optical": 4.29}, "gap_at_Γ_eV": {"r²SCAN": 4.35, "r²SCAN+rVV10": 4.34, "PBEsol": 3.83, "HSE06": 5.58, "DD-PBE0": 6.14}}, "definitions": "A cell's barrier is the highest top on the lowest chain of hops found that takes the guest from its lowest site to a site at least 10 Å away, and counts from the lowest site. The search, in r²SCAN, pulled the guest from the low sites in many directions, ran elastic bands between some of them, converged the saddles that mattered, and relaxed to both sides of each. The other methods were run only at the first site and r²SCAN's one or two highest tops, so they can miss their own highest. It's that atom's own barrier, with no field and no other defect. The charge is the whole cell's, and the barrier has no correction for its images. The film's strain energy is that of its atoms as they stand, with the guest taken away, over the untouched film. Its lasting change compares the last site with the first, each emptied and relaxed. Two of the film's atoms count as bonded up to 0.33 Å over their covalent radii's sum, unless both are Si, Ge, B or P and they share two or more N, O or C neighbours. A bond is listed as broken or made only if their distance also changes by over 0.5 Å, and a metal's contacts with metals, Si or Ge aren't listed.", "this_charge's_mean_energy_over_the_stablest_at_mid-gap_eV": {"r²SCAN": 0.0, "HSE06": 0.0}, "mean_barrier_eV": {"r²SCAN": 3.6, "r²SCAN+rVV10": 3.59, "PBEsol": 3.38, "HSE06": 3.76, "DD-PBE0": 3.75}, "methods_spread_percent_of_r²SCAN's": 11, "methods_agree_on_the_cells'_order": true, "rates": {"about": "log₁₀ of the rate a second of such a move, from each method's mean barrier, with an assumed prefactor of 10¹³ a second, no field, and the film and the charge unchanged. An error of 0.2 eV is 1.5 powers of ten at 400 °C.", "100 °C": {"r²SCAN": -35.6, "r²SCAN+rVV10": -35.5, "PBEsol": -32.7, "HSE06": -37.8, "DD-PBE0": -37.6, "r²SCAN's_slowest_and_fastest_cells": [-41.7, -29.7]}, "400 °C": {"r²SCAN": -14.0, "r²SCAN+rVV10": -13.9, "PBEsol": -12.3, "HSE06": -15.2, "DD-PBE0": -15.1, "r²SCAN's_slowest_and_fastest_cells": [-17.3, -10.7]}}, "by_cell": {"cell 1": {"search": "7 paths that a learned potential proposed, 525 pulls and 23 bands met 119 sites and 52 converged saddles, in 16,750 force calls, of which the last 4,927 gained little or nothing.", "barrier_eV": {"r²SCAN": 3.16, "r²SCAN+rVV10": 3.17, "PBEsol": 2.91, "HSE06": 3.12, "DD-PBE0": 3.14}, "r²SCAN": {"lowest_site": {"film's_bonds_changed": {"broken": {"Sc–O": 8}, "made": {"Sc–O": 9}}, "neighbours_Å": "O 2.37, O 2.41, O 2.54, O 2.56, O 2.59, O 2.67", "guest's_Bader_charge_e": 1.31, "cell's_moment_μB": 0, "highest_filled_level": {"over_the_film's_valence_edge_eV": 0.13, "share_on_the_guest": 0.2}, "film's_strain_energy_eV": 2.45, "atoms_within_3.6_Å_of_the_guest_xyz": "O 0.24 -1.02 -2.13; O 1.83 1.00 -1.20; O 1.40 1.81 1.10; O 2.21 -1.25 0.29; O -2.53 -0.39 -0.42; O -0.20 -1.35 2.30; O -0.89 2.44 -1.25; O 0.02 -3.08 0.02; Sc 1.13 2.80 -0.70; Sc 1.47 -2.44 -1.34; Sc 3.11 0.61 0.62; Sc -2.43 1.11 -1.88; Sc -1.86 -2.36 1.33; Sc -1.11 0.40 3.15; O -2.00 1.96 1.95; Sc 1.64 -2.37 1.89; Sc 1.81 0.04 -2.94"}, "highest_top": {"distance_from_the_lowest_site_Å": 5.7, "film's_bonds_changed_since_then": {"broken": {"Sc–O": 9}, "made": {"Sc–O": 7}}, "neighbours_Å": "O 2.18, O 2.28, O 2.35, O 2.54, O 2.59, Sc 2.73", "guest's_Bader_charge_e": 1.27, "cell's_moment_μB": 0, "highest_filled_level": {"over_the_film's_valence_edge_eV": 0.08, "share_on_the_guest": 0.19}, "film's_strain_energy_eV": 3.69, "atoms_within_3.6_Å_of_the_guest_xyz": "O -0.70 2.02 0.41; O 1.06 -1.92 0.60; O 2.12 0.57 -0.85; O 1.47 0.77 1.93; O 0.11 -1.62 -2.01; Sc -1.38 -2.26 -0.67; O -2.65 -0.70 -1.05; Sc 2.78 -0.66 0.85; O 0.29 1.42 -2.62; Sc 1.22 2.54 -1.21; Sc -2.25 1.07 1.95; Sc 0.56 2.59 1.87; Sc 1.45 -0.21 -2.97; Sc 1.65 -2.91 -1.30; O -2.42 -2.46 1.03"}, "hops": [{"top_eV": 0.57, "neighbours_at_the_top_Å": "O 2.36, O 2.44, O 2.50, O 2.55, O 2.59, O 2.62", "next_site_eV": 0.28, "neighbours_there_Å": "O 2.31, O 2.43, O 2.50, O 2.56, O 2.58, O 2.63", "guest_moves_Å": 0.1, "film's_largest_move_Å": 1.7, "lesser_sites_passed": 1}, {"top_eV": 2.87, "neighbours_at_the_top_Å": "O 2.21, O 2.30, O 2.32, O 2.46", "next_site_eV": 0.95, "neighbours_there_Å": "O 2.14, O 2.24, O 2.34, O 2.54, O 2.71, Sc 2.93", "guest_moves_Å": 3.4, "film's_largest_move_Å": 2.0, "lesser_sites_passed": 1}, {"top_eV": 3.16, "neighbours_at_the_top_Å": "O 2.18, O 2.28, O 2.35, O 2.54, O 2.59, Sc 2.73", "next_site_eV": 2.51, "neighbours_there_Å": "O 2.17, O 2.23, O 2.35, O 2.55, O 2.57, Sc 2.96, Sc 2.99", "guest_moves_Å": 4.1, "film's_largest_move_Å": 1.4, "lesser_sites_passed": 1}, {"top_eV": 2.79, "neighbours_at_the_top_Å": "O 2.35, O 2.39, O 2.40, O 2.42, O 2.50, O 2.57, Sc 2.83, Sc 2.89", "next_site_eV": 1.88, "neighbours_there_Å": "O 2.29, O 2.34, O 2.42, O 2.55, O 2.63, Sc 2.85", "guest_moves_Å": 2.1, "film's_largest_move_Å": 1.3, "lesser_sites_passed": 2}, {"top_eV": 2.04, "neighbours_at_the_top_Å": "O 2.29, O 2.31, O 2.40, O 2.42, Sc 2.88, Sc 2.92", "next_site_eV": 0.5, "neighbours_there_Å": "O 2.22, O 2.26, O 2.35, O 2.53, Sc 3.34, Sc 3.64", "guest_moves_Å": 0.8, "film's_largest_move_Å": 1.6}, {"top_eV": 2.22, "top_is": "a site with next to no barrier beside it", "neighbours_at_the_top_Å": "O 2.17, O 2.20, O 2.31, O 2.62, Sc 2.68", "next_site_eV": 2.22, "neighbours_there_Å": "O 2.17, O 2.20, O 2.31, O 2.62, Sc 2.68", "guest_moves_Å": 1.8, "film's_largest_move_Å": 1.0}], "film's_bonds_changed_at_the_end": {"broken": {"Sc–O": 20}, "made": {"Sc–O": 23}}, "lasting_change_in_the_film_eV": -0.16}}, "cell 2": {"search": "8 paths that a learned potential proposed, 1076 pulls and 38 bands met 382 sites and 87 converged saddles, in 44,247 force calls, of which the last 9,508 gained little or nothing. It had gone on from a lower site that was found after it first ended.", "barrier_eV": {"r²SCAN": 4.05, "r²SCAN+rVV10": 4.01, "PBEsol": 3.85, "HSE06": 4.39, "DD-PBE0": 4.36}, "r²SCAN": {"lowest_site": {"film's_bonds_changed": {"broken": {"Sc–O": 32}, "made": {"Sc–O": 32}}, "neighbours_Å": "O 2.31, O 2.40, O 2.47, O 2.52", "guest's_Bader_charge_e": 1.37, "cell's_moment_μB": 0, "highest_filled_level": {"over_the_film's_valence_edge_eV": 0.3, "share_on_the_guest": 0.2}, "film's_strain_energy_eV": 2.36, "atoms_within_3.6_Å_of_the_guest_xyz": "O 0.92 1.67 1.29; O -1.78 1.26 -1.00; O -1.05 0.17 2.23; O -0.12 -2.24 1.16; O 0.68 -2.02 -1.72; O 1.07 1.24 -2.30; O -2.33 -1.79 -0.86; Sc 0.24 -1.36 2.84; Sc 1.64 -0.66 -2.70; Sc -0.64 2.41 -2.47; Sc -2.62 -0.16 -2.39; Sc -2.80 2.15 0.65"}, "highest_top": {"distance_from_the_lowest_site_Å": 7.8, "film's_bonds_changed_since_then": {"broken": {"Sc–O": 18}, "made": {"Sc–O": 24}}, "neighbours_Å": "O 2.12, O 2.32, O 2.41, Sc 2.91, Sc 3.03", "guest's_Bader_charge_e": 1.27, "cell's_moment_μB": 0, "highest_filled_level": {"over_the_film's_valence_edge_eV": 0.11, "share_on_the_guest": 0.19}, "film's_strain_energy_eV": 4.51, "atoms_within_3.6_Å_of_the_guest_xyz": "O -0.45 -1.53 1.39; O 0.47 -1.63 -1.58; O 0.81 1.99 1.09; O -0.61 2.38 -1.20; O -2.25 1.27 1.16; Sc 1.36 2.27 -1.21; O -2.54 -1.08 -1.01; Sc -1.42 -0.28 -2.66; Sc 0.44 -3.01 -0.14; Sc -1.02 2.83 0.79; Sc -1.77 -0.12 2.60; O 2.73 -1.79 0.64; O 3.13 1.14 0.07; O 2.39 0.92 -2.38"}, "hops": [{"top_eV": 2.96, "neighbours_at_the_top_Å": "O 2.22, O 2.31, O 2.42, O 2.52", "next_site_eV": 2.51, "neighbours_there_Å": "O 2.21, O 2.21, O 2.34, Sc 2.84", "guest_moves_Å": 2.8, "film's_largest_move_Å": 2.0, "lesser_sites_passed": 1}, {"top_eV": 2.95, "neighbours_at_the_top_Å": "O 2.38, O 2.39, O 2.41, O 2.51, O 2.59, O 2.60", "next_site_eV": 1.55, "neighbours_there_Å": "O 2.27, O 2.37, O 2.39, O 2.55, O 2.70, Sc 3.34", "guest_moves_Å": 1.3, "film's_largest_move_Å": 2.1, "lesser_sites_passed": 1}, {"top_eV": 2.28, "neighbours_at_the_top_Å": "O 2.34, O 2.35, O 2.41, O 2.53, O 2.69, Sc 3.06", "next_site_eV": 1.74, "neighbours_there_Å": "O 2.25, O 2.34, O 2.53, O 2.55, O 2.62", "guest_moves_Å": 0.0, "film's_largest_move_Å": 1.4}, {"top_eV": 2.51, "neighbours_at_the_top_Å": "O 2.23, O 2.30, O 2.41, Sc 3.02, Sc 3.04", "next_site_eV": 2.1, "neighbours_there_Å": "O 2.31, O 2.39, O 2.41, O 2.46, O 2.56, O 2.69, Sc 2.88, Sc 3.01", "guest_moves_Å": 2.5, "film's_largest_move_Å": 1.2, "lesser_sites_passed": 1}, {"top_eV": 2.79, "neighbours_at_the_top_Å": "O 2.32, O 2.38, O 2.49, O 2.49, O 2.58, O 2.71, Sc 2.98", "next_site_eV": 2.43, "neighbours_there_Å": "O 2.37, O 2.43, O 2.43, O 2.47, O 2.50, O 2.67, Sc 2.96", "guest_moves_Å": 0.4, "film's_largest_move_Å": 1.4, "lesser_sites_passed": 1}, {"top_eV": 4.05, "neighbours_at_the_top_Å": "O 2.12, O 2.32, O 2.41, Sc 2.91, Sc 3.03", "next_site_eV": 2.76, "neighbours_there_Å": "O 2.25, O 2.25, O 2.59, O 2.64, Sc 2.85", "guest_moves_Å": 4.7, "film's_largest_move_Å": 1.4, "lesser_sites_passed": 3}], "film's_bonds_changed_at_the_end": {"broken": {"Sc–O": 18}, "made": {"Sc–O": 23}}, "lasting_change_in_the_film_eV": 1.04}}}, "doubts": ["Some of these results are doubtful; see the notes after them."], "notes_on_the_results": {"doubts": ["In cell 2 the guest leaves the film damaged, so a lower way probably exists, which may be a collective one."]}, "run_times": ["further relaxations at one charge, in r²SCAN at the searches' cutoff, in our DFT code, 2 runs (106 atoms): 51 to 76 s each on one H100.", "a stretch of the search for hops, in r²SCAN at the searches' cutoff, in our DFT code, 7 runs (106 atoms): 296 to 1,614 s each on one H100.", "searches for saddles and their ends with a learned potential, and not DFT, 6 runs (106 atoms): 373 to 670 s each on one shared H100.", "saddles from proposed paths, in r²SCAN at the searches' cutoff, in our DFT code, 3 runs (106 atoms): 66 to 160 s each on one H100.", "single points in r²SCAN, with the search for lower states, in our DFT code, 9 runs (105 to 106 atoms): 193 to 730 s each on 8 vCPUs (AMD EPYC 9755).", "single points in r²SCAN, then r²SCAN+rVV10, then PBEsol, with the search for lower states, in our DFT code, 4 runs (106 atoms): 127 to 229 s each on 8 vCPUs (AMD EPYC 9755).", "single points in HSE06, then DD-PBE0, with the search for lower states, in our DFT code, 4 runs (106 atoms): 16 to 29 s each on one H100.", "relaxations of the film with the guest taken out, in r²SCAN at the searches' cutoff, in our DFT code, 3 runs (105 atoms): 378 to 516 s each on 4 vCPUs (AMD EPYC 9755).", "bands that could complete a lower chain, in r²SCAN at the searches' cutoff, in our DFT code, 2 runs (106 atoms): 21 to 30 s each on one H100."]}